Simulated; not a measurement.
{"fragment": "MoOF", "formula": "MoOF", "face": "Mo(321)", "about": "Part of a network of reactions for the thermal atomic layer deposition of Mo on itself. The slab was cut from the crystal at rev-vdW-DF2's lattice (a = 3.149 Å), and is 8.2 Å thick, with its lowest 45% of atoms held. It has narrow (110) terraces, between close-packed steps. In rev-vdW-DF2's tests of this slab with Cl, CO and an adatom, a finer k-mesh than the energies' moved an energy of adsorption by up to 0.02 eV (0.9%), a wider cell (where the site was the same) by 0.010 eV (0.5%), and more held layers by 0.007 eV (0.4%), where the percentages are of those energies' mean size.", "method": "Plane-wave PAW DFT. rev-vdW-DF2 made the structures and vibrations, from starts that learned potentials proposed, and r²SCAN+rVV10, optB88-vdW and RPBE are single points on those structures. optB88-vdW is close kin to rev-vdW-DF2, so their agreement shows little, and RPBE has no dispersion, so it binds large fragments too weakly. A star marks what is adsorbed. Each fragment is alone in its cell on a clean face, where a film that grows is crowded and rough. Energies are electronic, with no zero-point energy unless they say so. The slab is Mo66, with its lowest 30 atoms held, in a cell of 1.11 nm² by 22.5 Å, with a dipole correction. Its k-mesh is 2×2 shifted for structures and 3×3 for energies, which are extrapolated from a Gaussian smearing of 0.2 eV. Each energy had a search for lower electronic states. rev-vdW-DF2's also tested for a magnet, and the other methods have spin only where it found one. Free molecules and solids were relaxed in rev-vdW-DF2 too, in cells and meshes of their own, and each method has one cutoff for them and the slab. Atoms count as bonded within 1.22 times the sum of their covalent radii plus 0.1 Å, and hollows of different stacking aren't told apart. Wavenumbers are with the slab held still, so by the reduced mass the stretch of a bond to one of its atoms is too low, by up to about half where that atom is much the lighter.", "search": "The learned potential PET-MAD relaxed 48 starts, which were made by docking it at random sites. It then tried 32 changes to the lowest. Another learned potential relaxed 48 more starts. DFT relaxed 5 of the proposed structures.", "known_errors": ["Against 9 binding energies of H, O and small molecules on Ru, Rh and Ir, derived from measurements, the mean absolute error was 0.33 eV (29% of the mean size) in rev-vdW-DF2, 0.49 (43%) in r²SCAN+rVV10, 0.33 (29%) in optB88-vdW and 0.29 (25%) in RPBE. In rev-vdW-DF2, all of them were too strong. RPBE's error is mostly that of NH₃ and two alkanes, which it binds too weakly or not at all. In rev-vdW-DF2, 7 differences between them of over 0.2 eV (0.61 on average) were 25% off, and 100% had the right sign. So rev-vdW-DF2 missed our pass mark (0.2 eV and 25%, with differences under 50% off and 85% right in sign). Trends between faces are barely tested. No measured case had a halogen, a precursor or a large ligand, or was on Mo or a compound.", "In all 26 whole reactions that were checked against tabulated enthalpies (of metal halides, carbonyls and RuO₄), all four methods put the way from the gaseous precursor to the film too far uphill, by a mean 1.6 to 1.9 eV a molecule (47% to 57% of the mean size). Their spread doesn't show this error, and how it's shared among the steps is unknown.", "A random 75 early fragments were searched again, about three times as hard and from another seed. In rev-vdW-DF2 that found a state over 0.1 eV lower (3% of a mean formation energy) in 6 of them, by at most 0.8 eV. The larger ones among them had had about 50 to 65 starts on PET-MAD, where later ones have 112."], "first_starts_that_became_something_else_on_PET-MAD": {"MoF* + O*": 1, "MoO* + F*": 1}, "adsorption_energy_eV": {"reaction": "MoOF(g) → MoOF*", "unpaired_electrons_in_the_gas": 3, "rev-vdW-DF2": -6.45, "r²SCAN+rVV10": -6.52, "optB88-vdW": -6.33, "RPBE": -5.09, "range": "1.43 eV, 23% of their mean size (0.19 eV without RPBE)", "signs": "agree"}, "formation_energy_eV": {"reaction": "Mo(solid) + HF(g) + H2O(g) → MoOF* + 1.5 H2(g)", "rev-vdW-DF2": -2.91, "r²SCAN+rVV10": -3.13, "optB88-vdW": -3.09, "RPBE": -2.25, "range": "0.88 eV, 31% of their mean size (0.22 eV without RPBE)", "signs": "agree"}, "desorption": {"about": "Whole, by detailed balance with an ideal gas, assuming that every collision sticks with no barrier, on 15 sites a nm². It may react sooner. The adsorbate's atoms vibrate harmonically on a rigid slab, with imaginary modes and those under 50 cm⁻¹ raised to that, which understates the entropy of what is loosely bound.", "°C": [200, 300, 400], "rev-vdW-DF2_zero_point_change_on_adsorbing_eV": 0.04, "free_energy_of_adsorption_at_10_Pa_eV": {"rev-vdW-DF2": [-4.98, -4.68, -4.39], "r²SCAN+rVV10": [-5.05, -4.75, -4.46], "optB88-vdW": [-4.86, -4.57, -4.27], "RPBE": [-3.62, -3.33, -3.03]}, "log10_rate_constant_per_s": {"rev-vdW-DF2": [-49.2, -37.4, -29.1], "r²SCAN+rVV10": [-49.9, -38.0, -29.6], "optB88-vdW": [-47.9, -36.3, -28.2], "RPBE": [-34.7, -25.4, -18.9], "range": [15.2, 12.6, 10.7], "range_without_RPBE": [2.0, 1.7, 1.4]}}, "in_rev-vdW-DF2": {"bonded": "Mo to 6 Mo; F to 1 Mo; O to 2 Mo", "bonds_to_the_slab_Å": {"Mo1–Mo(s)": [2.48, 2.7, 2.72, 2.99, 3.03, 3.11], "F2–Mo(s)": [2.21], "O3–Mo(s)": [2.02, 2.08]}, "own_bonds_Å": {"Mo1–F2": 2.02, "Mo1–O3": 1.98}, "bader_charge_e": -1.15, "bader_charges_e": {"Mo1": 0.66, "F2": -0.71, "O3": -1.09}, "work_function_eV": {"clean": 4.45, "with_it": 4.51}, "d_band_centre_of_the_bonded_atoms_when_clean_eV": -0.2, "largest_move_of_a_slab_atom_Å": 0.13, "wavenumbers_cm-1": "85 122 141 191 239 322 416 459 537", "poses_and_their_eV_above_it_on_the_structures_mesh": [["Mo to 6 Mo; F to 1 Mo; O to 2 Mo", 0.0], ["Mo to 6 Mo; F to 1 Mo; O to 2 Mo", 0.14], ["Mo to 6 Mo; F to 2 Mo; O to 2 Mo", 0.27], ["Mo to 6 Mo; F to 1 Mo; O to 1 Mo", 0.33], ["Mo to 6 Mo; F to 1 Mo; O to 3 Mo", 0.33]], "structure_Å": "Mo1 0.00 0.00 0.84; F2 1.73 0.79 1.53; O3 -1.53 -1.08 1.47; Mo(s) -0.85 0.28 -1.47; Mo(s) 1.18 -1.60 -1.40; Mo(s) 0.07 2.69 -0.72; Mo(s) 2.14 0.80 -0.64; Mo(s) -0.83 -2.44 0.06; Mo(s) -2.90 -0.48 0.12"}, "run_times": ["a search for a fragment's poses with the learned potential PET-MAD (69 atoms): 154 s on 16 vCPUs (AMD EPYC).", "relaxations with a learned potential, and not DFT (69 atoms): 13 s on one shared H100.", "rev-vdW-DF2 relaxation of a slab, 6 runs (66 to 69 atoms): 29 to 158 s each on 16 vCPUs (AMD EPYC).", "rev-vdW-DF2 single point on a slab, with a search for lower electronic states, 3 runs (66 to 69 atoms): 15 to 253 s each on 16 vCPUs (AMD EPYC).", "r²SCAN+rVV10 single point on a slab, with a search for lower electronic states, 2 runs (66 to 69 atoms): 109 to 270 s each on 16 vCPUs (AMD EPYC, Intel Xeon).", "optB88-vdW single point on a slab, with a search for lower electronic states, 2 runs (66 to 69 atoms): 31 to 49 s each on 16 vCPUs (AMD EPYC).", "RPBE single point on a slab, with a search for lower electronic states, 2 runs (66 to 69 atoms): 29 to 35 s each on 16 vCPUs (AMD EPYC).", "rev-vdW-DF2 force constants of an adsorbate by finite differences in the DFT code (69 atoms): 189 s on 16 vCPUs (AMD EPYC)."]}